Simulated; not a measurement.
{"formula": "UTiCl6", "space_group": "C2/m", "property": "one free layer's structure and bands, and the energy to peel it off the crystal", "method": {"name": "r²SCAN+U+rVV10 (U = 1.4 eV on Ti), with HSE06 for the gap that is marked so", "program": "dft", "known_error": "Layers with moments or a Hubbard U are all but untested against measurement, and in our tests of r²SCAN+rVV10 on others its exfoliation energies lay within the wide scatter of measurements for three crystals and 35% under the one measurement for a fourth, the gaps of 11 monolayers were on average a fifth narrower than tunnelling spectra give on a substrate (which itself narrows them), and the ionisation energies of three dichalcogenides were within 0.15 eV of the usual values on a substrate, so that with the narrow gaps their affinities came out 0.4 to 0.6 eV too large, while wide-gap BN's ionisation energy was 1.5 eV too small. Those tests were all without HSE06."}, "notes": ["The gap is called direct or indirect in the zone of the layer's magnetic cell.", "Here k is in the reciprocal vectors of the layer's cell.", "The f electrons may fill other orbitals in each run in HSE06 or with spin–orbit coupling, which isn't checked, so those gaps are less sure.", "The layer's gap and levels depend on the Hubbard U, and on the program: in our tests on three such layers, two programs' gaps differed by 0.03 to 0.5 eV.", "The layer's other figures leave out spin–orbit coupling.", "The free layer keeps the order of spins that it has within the crystal, and no other was tried.", "The shortest contact between the crystal's layers is Cl–Cl.", "The layer was relaxed with about 14 Å of vacuum between its images, keeping its symmetry, and wasn't tested for distortions or unstable vibrations. Its cell is converged to about 0.3% by its stress, with any steps made between relaxations in fixed cells.", "The space group and the ground state are the bulk crystal's, as are the sizes of the errors in the later notes, though their warnings about the method hold for the layer too.", "The remaining notes are on the crystal's structure and ground state.", "A partly filled 5f shell has several states in r²SCAN, and a calculation can end in one that is up to 0.1 eV per atom above the lowest, with another gap and another ranking of the magnetic orders. In our tests against measurement, r²SCAN bound uranium's fluorides and chlorides too strongly, by 0.06 to 0.24 eV per atom, and most at its highest valences.", "The ground state's moments on uranium are the spins alone, without the orbital moments that spin–orbit coupling brings. The real moments on uranium, and their order, may be quite different, or they may vanish.", "r²SCAN puts the filled 5f levels of uranium too high and the empty ones too low, so the real gap may be much wider than r²SCAN's, as it was by 1.5 to 2 eV in our tests of three dioxides.", "r²SCAN+U+rVV10 can choose the wrong magnetic order, or give one to a crystal that really has none."], "caution": "Some of these results are doubtful; see the notes after them.", "values": {"exfoliation_energy_meV_per_Å2": 13.1, "exfoliation_energy_meV_per_atom": 64, "layer_band_gap_eV": 0.48, "layer_gap_is_direct": true, "layer_valence_top_at": "k = (0, 0.5)", "layer_conduction_bottom_at": "k = (0, 0.5)", "layer_band_gap_hse06_eV": 1.09, "layer_band_gap_with_spin_orbit_eV": 0.56, "layer_ionisation_energy_eV": 5.69, "layer_electron_affinity_eV": 5.21, "layer_magnetic_order": "antiferromagnetic", "layer_thickness_between_outermost_nuclei_Å": 3.56, "layer_strain_when_freed_percent": {"least": -0.4, "greatest": 0.0}, "layer_spacing_in_the_crystal_Å": 5.47, "shortest_contact_between_layers_Å": 3.69}, "structure": {"free_layer": {"layer_group_in_its_standard_setting": "p112/m", "cell": {"a": 7.481, "b": 20.679, "gamma": 90.73}, "columns": ["element", "x", "y", "height_Å", "moment_within_its_sphere_μB"], "atoms": [["U", 0.5004, 0.25, 0.0, 2.12], ["U", 0.5004, 0.75, 0.0, -2.12], ["U", 0.9996, 0.0, 0.0, 2.12], ["U", 0.9996, 0.5, 0.0, -2.12], ["Ti", 0.0003, 0.2498, 0.0, 1.33], ["Ti", 0.0003, 0.7499, 0.0, -1.33], ["Ti", 0.4997, 0.0001, 0.0, 1.33], ["Ti", 0.4997, 0.5001, 0.0, -1.33], ["Cl", 0.2373, 0.2518, -1.78, -0.02], ["Cl", 0.2373, 0.7518, -1.78, 0.02], ["Cl", 0.2627, 0.4982, -1.78, 0.02], ["Cl", 0.2627, 0.9982, -1.78, -0.02], ["Cl", 0.7365, 0.0019, -1.78, -0.02], ["Cl", 0.7365, 0.5019, -1.78, 0.02], ["Cl", 0.7634, 0.2481, -1.78, -0.02], ["Cl", 0.7634, 0.7481, -1.78, 0.02], ["Cl", 0.0038, 0.1287, -0.001, -0.01], ["Cl", 0.0038, 0.6287, -0.001, 0.01], ["Cl", 0.9978, 0.3712, -0.001, 0.0], ["Cl", 0.9978, 0.8712, -0.001, 0.0], ["Cl", 0.4962, 0.1213, 0.001, -0.01], ["Cl", 0.4962, 0.6213, 0.001, 0.01], ["Cl", 0.5022, 0.3788, 0.001, 0.0], ["Cl", 0.5022, 0.8788, 0.001, 0.0], ["Cl", 0.2372, 0.2518, 1.78, -0.02], ["Cl", 0.2372, 0.7518, 1.78, 0.02], ["Cl", 0.2627, 0.4982, 1.78, 0.02], ["Cl", 0.2627, 0.9982, 1.78, -0.02], ["Cl", 0.7366, 0.0019, 1.78, -0.02], ["Cl", 0.7366, 0.5019, 1.78, 0.02], ["Cl", 0.7635, 0.2481, 1.78, -0.02], ["Cl", 0.7635, 0.7481, 1.78, 0.02]], "relaxed_in": "r²SCAN+U+rVV10 (U = 1.4 eV on Ti)"}, "bulk_crystal": {"cell": {"a": 6.427, "b": 10.948, "c": 6.347, "beta": 108.01}, "sites": [["U", "2a", 0, 0, 0], ["Ti", "2d", 0, 0.5, 0.5], ["Cl", "4i", 0.2527, 0, 0.7372], ["Cl", "8j", 0.2303, 0.3383, 0.741]], "relaxed_in": "r²SCAN+U+rVV10 (U = 1.4 eV on Ti)", "starting_structure": "a calculated one from the Alexandria database"}}, "ground_state": {"method": "r²SCAN+U+rVV10", "program": "dft", "energy_above_hull_meV_per_atom": 77, "magnetic_order": "antiferromagnetic"}, "notes_on_the_results": {"notes": ["Where the edges lie is less sure than the gap, since other valleys may come close.", "In HSE06, by the DFT code, at the same positions and without spin–orbit coupling, the layer's gap is 1.09 eV. That is from a start with the d or f orbitals filled another way, which ends 3 meV per atom below the usual start, with no atom moved. The crystal's gap in HSE06 is 0.96 eV.", "In the DFT code's r²SCAN+U+rVV10, the layer's gap is 0.56 eV with spin–orbit coupling and 0.48 eV without. The gaps alone don't show whether it has inverted the bands. The edges weren't searched for, so the gap with it may be narrower. The run with the coupling was started with the spins along the layer's normal.", "The cell given is the layer's magnetic one, with 4 times the area of its chemical cell.", "The layer keeps about the crystal's gap, which suggests that its f electrons fill the same orbitals. If they don't, the exfoliation energy may be far off.", "Its electrons with a Hubbard U keep the orbitals that they fill in the crystal.", "The remaining notes are on the crystal's structure and ground state.", "The ground state's band edges weren't searched for again with spin–orbit coupling, so its gap with that may be too wide."]}, "run_times": {"this_property": ["r²SCAN+U+rVV10 single point, 7 runs (32 atoms, spin-polarised): from 19 min (8 k-points, cell with vacuum) to 49 min (56 k-points) on 16 vCPUs (Intel Xeon), summing to 3.7 h.", "r²SCAN+U+rVV10 relaxation in a fixed cell, 5 runs (32 atoms, 8 k-points, spin-polarised, cell with vacuum): from 23 min (3 steps) to 41 min (4 steps) on 16 vCPUs (Intel Xeon), summing to 2.5 h.", "r²SCAN+U+rVV10 single point with band energies, 4 runs (32 atoms, spin-polarised): from 16 min to 46 min (both of those: 10 k-points, bands at 14 k-points, cell with vacuum) on 16 vCPUs, summing to 2.0 h.", "r²SCAN+U+rVV10 single point with band energies (32 atoms, 10 k-points, bands at 28 k-points, spin-polarised, cell with vacuum): 12 min on 32 vCPUs (Intel Xeon).", "HSE06 single point with band energies, 4 runs (32 atoms, bands at 1 k-point, spin-polarised): from 64 min to 3.7 h (both of those: 3 k-points, cell with vacuum) on 32 vCPUs (Intel Xeon), summing to 9.4 h.", "PBEsol+U single point (32 atoms, 2 k-points, spin-polarised, cell with vacuum): 6.2 min on 16 vCPUs (Intel Xeon).", "PBEsol+U single point, 2 runs (32 atoms, 4 k-points, spin-polarised): 58 to 59 s each on 4 vCPUs (Intel Xeon).", "PBEsol+U search for the lowest filling of the orbitals, with its SCF unconverged (32 atoms, 2 k-points, spin-polarised, cell with vacuum, light settings): 12 min on 4 vCPUs (Intel Xeon).", "PBEsol+U search for the lowest filling of the orbitals (32 atoms, 4 k-points, spin-polarised, light settings): 18 min on 4 vCPUs (Intel Xeon).", "r²SCAN+U+rVV10+SOC single point with band energies (32 atoms, 6 k-points, bands at 12 k-points): 76 min on 32 vCPUs (Intel Xeon).", "Together these used 485 vCPU-hours."]}}